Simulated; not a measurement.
{"what": "The least recoil energy that knocks F off a surface, as in sputtering and in the ion step of plasma atomic layer etching", "surface": "bare Si(100), with buckled dimers (p(2×2)), then modified (added F: 10 in the cell, or 8.5 per nm²)", "kick": "It's given to the F atom, along the outward normal.", "series": "Other records change the material, its ending, the modifier, its coverage, the kicked atoms or the angle.", "method": "Born–Oppenheimer molecular dynamics in plane-wave PAW DFT, with r²SCAN in VASP, a cutoff of 400 eV and no dipole correction. It has a shifted 2×2 mesh, Gaussian smearing of 0.08 eV, whose free energy it follows, and the PAW files F, H and Si.", "search": "The kicked atoms are given one common velocity, and the rest start still, at 0 K. Velocity Verlet moves them on VASP's forces, with no thermostat and a time step that keeps each move under about 0.1 Å. As bonds stretch, the electrons are solved again from spin-polarised starts, and a lower state is taken. A trial near the threshold then goes back to about where that state became the lower. The energy that it still gains is added to the outward motion of the kicked atoms and their ligands. A trial ends once the leading atom has turned back, or has come clear, with whatever it carries, by 2.5 Å more than the covalent radii's sum and at least 4 Å, or by 0.8 Å less once it's over the whole slab and pulled by under 0.2 eV/Å. One that does neither in 1.6 ps or 700 steps, or that nears the slab's next image, counts as not leaving. One that is clear counts as leaving if it has energy to spare. That is its kinetic energy along the normal, less the binding that remains and the numerical drift of the total energy, of which a hot molecule, or one with atoms that weren't kicked, is charged only its rise's share. The binding comes from the slab and the fragment calculated apart, each neutral and as it stands. Kicks are tried until one that takes it off and one that doesn't lie within 6%. That assumes that a stronger kick never does less, which can fail where the atom runs into others or can take them with it. Where that seemed likely, a weaker kick was tried too.", "limits": "This is one site and one direction, and counts only the first flight. What leaves is taken to be neutral, and the electrons stay in their lowest state that was found. Their total spin is free to change, which a real flight may be too quick for, and would then cost more. There are no vibrations, which would spread the threshold, and no spin–orbit coupling, which would lower it for a heavy open-shell atom. It isn't the ion energy at which sputtering begins, since an ion passes on only part of its energy, and that has to be turned outwards.", "check_against_measurements": "Three thresholds in r²SCAN were checked against electron-beam damage. A threshold's largest part is the energy to free an atom, which was checked by 24 elements' cohesive energies, without zero-point or spin–orbit terms. In r²SCAN those are a mean of 0.36 eV (6%) off, and the differences between elements 0.51 eV (25%), of which 94% have the right sign. The three thresholds meet the marks that were set beforehand, but those differences miss theirs, of 20%, so a comparison between elemental solids is rough. Its bonds to other elements weren't checked.", "slab": "F₁₀H₁₆Si₅₆, over 118 Å². The slab was cut from the bulk crystal, with 7 atomic layers and an H-capped back. The lowest 2 layers and their H are held. Of the surface before its modification: The p(2×2) buckling stands in for the real face's closely related c(4×2). The modified layer is the lowest, in r²SCAN+rVV10 in our DFT code, of those that learned potentials proposed after 7,767 trial structures. A plasma leaves a layer that is less ordered, and often thicker. Its lattice is r²SCAN+rVV10's, from our DFT code. Its free atoms were relaxed in r²SCAN in VASP, to a largest force of 0.04 eV/Å.", "threshold_in_r²SCAN": {"eV": 6.7, "between_eV": [6.477, 6.833], "found": "where the spare energy vanishes, by interpolation", "the_F_leaves_just_above_it_as": "F", "ratio_to_the_frozen_removal_energy": 1.17}, "the_kicked_atoms": {"about": "In r²SCAN, before the kick. Bonds are judged by distance, up to 1.25 times the covalent radii's sum, but none is counted between a compound's cations, and only one for an H on a non-metal. Bader's charges scatter by about 0.1 e between like atoms, and divide a bond between the host's own atoms unreliably.", "kicked_mass_Da": 19.0, "depth_of_the_F_under_the_highest_atom_Å": 0.0, "bonds_to_the_rest_Å": {"F–Si": [1.61]}, "Bader_charges_e": {"the_kicked_F": -0.84, "mean_of_the_atoms_that_hold_it": {"Si": 0.86}}, "the_slab's_gap_on_these_k_points_eV": 1.46}, "frozen_removal_energy": {"about": "The energy to take the kicked atoms far away with every atom frozen, theirs and the slab's, as single points on the r²SCAN structure. The slab and the free atoms are each neutral, and each the lowest that a few starting spins led to. The other methods start from r²SCAN's electronic states, and only rVV10 has long-range dispersion. Nothing relaxes, so it's more than a desorption energy.", "eV": {"r²SCAN": 5.74, "r²SCAN+rVV10": 5.79, "PBEsol": 6.08, "RPBE": 5.47, "HSE06": 5.6}, "the_methods": "agree that it costs energy", "spread_eV": 0.61, "spread_%_of_r²SCAN's": 10.6, "moments_in_r²SCAN_μB": {"free F": 1, "the slab that is left": 1.0}}, "trials_in_r²SCAN": [{"kick_eV": 6.477, "outcome": "F comes clear, but would fall back", "after_fs": 97, "steps_calculated": 44, "highest_rise_Å": 2.9, "kinetic_energy_along_the_normal_eV": 0.11, "binding_that_remains_eV": 0.39, "spare_eV": -0.32, "gained_by_changes_of_spin_state_eV": 0.04, "drift_of_the_total_energy_%_of_the_kick": 0.6}, {"kick_eV": 6.833, "outcome": "F leaves", "after_fs": 74, "steps_calculated": 39, "highest_rise_Å": 3.04, "kinetic_energy_along_the_normal_eV": 0.58, "binding_that_remains_eV": 0.35, "spare_eV": 0.19, "gained_by_changes_of_spin_state_eV": 0.03, "drift_of_the_total_energy_%_of_the_kick": 0.6}, {"kick_eV": 8.337, "outcome": "F leaves", "after_fs": 49, "steps_calculated": 34, "highest_rise_Å": 3.02, "kinetic_energy_along_the_normal_eV": 2.35, "binding_that_remains_eV": 0.34, "spare_eV": 1.97, "gained_by_changes_of_spin_state_eV": 0.11, "drift_of_the_total_energy_%_of_the_kick": 0.5}], "the_slowest_flight_that_left": {"about": "In r²SCAN, after the kick of 6.833 eV. The rise, the kinetic energy and the pull are along the normal, for the centre of mass of the kicked atoms with any ligands that hung on them, less any that have broken away. Their moment is that within the PAW spheres, which hold only part of it.", "columns": ["fs", "rise_Å", "kinetic_energy_eV", "the_cell's_potential_energy_eV", "pull_back_eV_per_Å", "moment_μB"], "rows": [[6.78, 0.53, 5.1, 1.71, 4.21, 0.0], [15.08, 1.06, 3.11, 3.47, 3.23, 0.0], [25.89, 1.59, 1.74, 4.72, 1.88, 0.38], [37.49, 2.02, 1.11, 5.45, 1.07, 0.53], [54.84, 2.54, 0.74, 5.85, 0.44, 0.59], [74.4, 3.04, 0.58, 5.93, 0.17, 0.62]], "hardest_pull_eV_per_Å": 4.28, "at_a_rise_of_Å": 0.45, "as_F_comes_clear": {"angle_from_the_normal_deg": 14, "kinetic_energy_of_its_sideways_motion_eV": 0.03, "kinetic_energy_of_the_slab_eV": 0.33, "largest_move_of_an_atom_of_the_slab_Å": 0.4}}, "least_energy_of_a_particle_that_could_give_the_kick": {"about": "By the kinematics of one elastic head-on collision, from the r²SCAN threshold. They hold only for one direct hit from behind the atom, as by an electron that has crossed a thin foil, and aren't thresholds for a plasma's ions.", "an_ion_eV": {"He": 11.7, "Ne": 6.71, "Ar": 7.67, "Kr": 11.1, "Xe": 15.2}, "an_electron_keV": 55.1}, "tests_of_the_method": {"The frozen removal energy in r²SCAN on a Γ-centred 3×3 mesh": {"eV": 5.74, "difference_eV": 0.0, "difference_%": 0.0}, "The frozen removal energy in r²SCAN with harder or semicore PAW files at 600 eV": {"eV": 5.75, "difference_eV": 0.01, "difference_%": 0.2}}, "structure": {"about": "In Å, with atoms counted from 0.", "cell": [[10.872, 0.0, 0.0], [0.0, 10.872, 0.0], [0.0, 0.0, 24.5]], "symbols": ["Si", "Si", "Si", "Si", "Si", "Si", "Si", "Si", "Si", "Si", "Si", "Si", "Si", "Si", "Si", "Si", "H", "H", "H", "H", "H", "H", "H", "H", "H", "H", "H", "H", "H", "H", "H", "H", "Si", "Si", "Si", "Si", "Si", "Si", "Si", "Si", "Si", "Si", "Si", "Si", "Si", "Si", "Si", "Si", "Si", "Si", "Si", "Si", "Si", "Si", "Si", "Si", "Si", "Si", "Si", "Si", "Si", "Si", "Si", "Si", "Si", "Si", "Si", "Si", "Si", "Si", "Si", "Si", "F", "F", "F", "F", "F", "F", "F", "F", "F", "F"], "positions": [[5.436, 5.436, 2.928], [8.154, 8.154, 2.928], [5.436, 0.0, 2.928], [8.154, 2.718, 2.928], [0.0, 5.436, 2.928], [2.718, 8.154, 2.928], [0.0, 0.0, 2.928], [2.718, 2.718, 2.928], [9.513, 6.795, 4.287], [1.359, 9.513, 4.287], [9.513, 1.359, 4.287], [1.359, 4.077, 4.287], [4.077, 6.795, 4.287], [6.795, 9.513, 4.287], [4.077, 1.359, 4.287], [6.795, 4.077, 4.287], [4.622, 4.638, 2.007], [6.25, 6.233, 2.007], [7.356, 7.339, 2.007], [8.951, 8.968, 2.007], [4.644, 10.056, 2.0], [6.227, 0.815, 2.0], [7.338, 1.927, 2.0], [8.969, 3.509, 2.0], [0.791, 6.251, 2.0], [10.08, 4.62, 2.0], [3.533, 8.945, 2.0], [1.903, 7.362, 2.0], [0.814, 0.798, 2.007], [10.057, 10.074, 2.007], [1.92, 1.904, 2.007], [3.515, 3.532, 2.007], [8.156, 5.425, 5.641], [0.02, 8.134, 5.646], [8.137, 0.016, 5.646], [10.864, 2.734, 5.641], [2.697, 5.456, 5.644], [5.42, 8.161, 5.641], [2.729, 10.868, 5.641], [5.46, 2.693, 5.644], [1.36, 6.795, 7.074], [4.075, 9.514, 7.031], [1.374, 1.377, 6.961], [4.079, 4.076, 6.927], [6.777, 6.781, 6.961], [9.514, 9.512, 6.939], [6.798, 1.357, 7.074], [9.511, 4.079, 7.031], [-0.028, 5.426, 8.436], [2.728, 8.18, 8.438], [0.006, 0.007, 8.265], [2.748, 2.748, 8.296], [5.406, 5.407, 8.296], [8.148, 8.149, 8.266], [5.426, 10.845, 8.437], [8.181, 2.728, 8.437], [4.142, 6.783, 9.721], [6.853, 9.462, 9.73], [4.012, 1.372, 9.721], [6.783, 4.142, 9.719], [9.461, 6.854, 9.729], [1.301, 9.565, 9.729], [9.564, 1.301, 9.729], [1.37, 4.012, 9.72], [2.584, 5.569, 10.985], [5.951, 7.666, 10.945], [2.203, 0.488, 10.946], [5.567, 2.588, 10.984], [7.666, 5.951, 10.945], [10.36, 8.666, 10.923], [8.665, 10.361, 10.923], [0.488, 2.203, 10.945], [2.611, 0.102, 12.453], [10.65, 8.381, 12.476], [1.493, 6.658, 11.446], [6.655, 12.369, 11.45], [8.379, 10.652, 12.476], [4.989, 3.174, 12.343], [3.163, 4.993, 12.348], [0.102, 2.612, 12.452], [5.547, 8.051, 12.453], [8.051, 5.546, 12.453]], "held_atoms": [0, 1, 2, 3, 4, 5, 6, 7, 8, 9, 10, 11, 12, 13, 14, 15, 16, 17, 18, 19, 20, 21, 22, 23, 24, 25, 26, 27, 28, 29, 30, 31], "kicked_atoms": [73], "direction_of_the_kick": [0, 0, 1], "moves_of_over_0.2_Å_by_the_end_of_the_trial_at_6.833_eV": {"Si 60": [0.1, 0.11, 0.23], "Si 61": [-0.11, -0.1, 0.23], "Si 69": [0.04, -0.04, 0.4], "Si 70": [0.05, -0.04, 0.24], "F 73": [-0.27, 0.27, 3.04], "F 76": [-0.15, 0.16, 0.12]}}, "run_times": ["r²SCAN relaxation in VASP (82 atoms): 558 s on 32 vCPUs (AMD EPYC).", "single point in VASP (r²SCAN), 9 runs (81 to 82 atoms): 59 to 503 s each on 32 vCPUs (AMD EPYC, Intel Xeon).", "single points of a free atom or molecule in VASP, in several spin states (r²SCAN), 2 runs (1 atoms): 45 to 84 s each on 16 vCPUs (AMD EPYC).", "a leg of a r²SCAN trajectory in VASP, 7 runs (82 atoms): 1,002 to 4,995 s each on 32 vCPUs (AMD EPYC, Intel Xeon).", "single points in VASP (r²SCAN, r²SCAN+rVV10, PBEsol, RPBE), 2 runs (81 to 82 atoms): 169 to 194 s each on 32 vCPUs (AMD EPYC, Intel Xeon).", "single points of a free atom or molecule in VASP, in several spin states (r²SCAN, r²SCAN+rVV10, PBEsol, RPBE) (1 atoms): 59 s on 16 vCPUs (AMD EPYC).", "r²SCAN single point in VASP, with Bader's charges by critic2 (82 atoms): 111 s on 32 vCPUs (AMD EPYC).", "single points in VASP (r²SCAN, HSE06), 2 runs (81 to 82 atoms): 688 to 2,461 s each on 32 vCPUs (AMD EPYC).", "single points of a free atom or molecule in VASP, in several spin states (r²SCAN, HSE06) (1 atoms): 47 s on 16 vCPUs (AMD EPYC)."]}